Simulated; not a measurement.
{"formula": "FeBr2", "space_group": "P-3m1", "property": "the electronic and static permittivities, Born charges and optical vibrations at Γ", "method": {"name": "the dielectric response, starting from the crystal as relaxed in r²SCAN", "program": "our DFT code", "run_in": "PBEsol+U", "as_run": ["Perturbation theory here doesn't take r²SCAN with spin, so the crystal was relaxed again in PBEsol+U, with a U of 3.5 eV on Fe. Its cell is then 0.3% smaller, and its gap on the k-mesh is 2.47 eV."], "in_general": "Perturbation theory gives the electronic permittivity and Born charges, without dispersion corrections. Where it can't take the ground state's functional, the crystal is relaxed in another. Harmonic vibrations give the ions' part. Against measurements, r²SCAN's electronic permittivity was typically 5% off (HSE06's 2%), at worst 31% high or 66% low, and the top frequency 3%. Across 120 crystals, r²SCAN's static permittivity was typically 4% off below 20, and 21% above. Our DFT code gives the electrons' response and force constants. A repeat uses VASP. Our own scripts take slopes where VASP gives only forces or Berry phases, impose symmetry and sum rules, find the modes, and apply Gonze and Lee's formulas.", "caveats": ["In our tests on other crystals, without a U, PBEsol's electronic permittivity was typically 10% above measurement, and more at narrow gaps."]}, "notes": ["Our DFT code calculated the response to a field and the vibrations at Γ by perturbation theory in PBEsol+U, for the relaxed crystal, in its magnetic order and averaged over that order's domains."], "structure": {"cell": {"a": 3.763, "c": 6.477}, "sites": [["Fe", "1a", 0, 0, 0], ["Br", "2d", "1/3", "2/3", 0.2281]], "relaxed_in": "r²SCAN", "starting_structure": "a measured one from the Crystallography Open Database"}, "values": {"electronic_permittivity": 4.17, "static_permittivity": 6.9, "refractive_index": 2.043, "birefringence": 0.32, "lowest_optical_vibration_at_Γ_in_cm⁻¹": 91, "highest_vibration_at_Γ_without_the_longitudinal_shift_in_cm⁻¹": 215, "highest_vibration_at_Γ_with_the_longitudinal_shift_in_cm⁻¹": 229}, "notes_on_the_results": {"notes": ["Perturbation theory here doesn't take r²SCAN with spin, so the crystal was relaxed again in PBEsol+U, with a U of 3.5 eV on Fe. Its cell is then 0.3% smaller, and its gap on the k-mesh is 2.47 eV. In our tests on other crystals, without a U, PBEsol's electronic permittivity was typically 10% above measurement, and more at narrow gaps.", "Electronic permittivity ε∞, with the ions held: 4.60 in the plane of a and b and 3.33 along c, with a mean of 4.17. Well below the gap and above the vibrations, the mean gives a refractive index of 2.043, and the birefringence is 0.320, with the lower index for a field along c.", "Born charges in e, as means over directions: Fe +2.08 (principal values +1.17, +2.53 and +2.53), Br −1.04 (principal values −1.27, −1.27 and −0.59).", "Static permittivity, with the ions free and the cell held: 8.52 in the plane of a and b and 3.77 along c, with a mean of 6.94. Of the 2.76 that the ions add to the mean, 2.61 comes from the vibration at 157 cm⁻¹ (kinetic energy 74% Fe and 26% Br). The polar vibrations' mean frequency, weighted by what each adds and taken over inverse squares, is 159 cm⁻¹.", "Optical vibrations at Γ, without the longitudinal shift, in cm⁻¹: 91 (×2), 148, 157* (×2), 215*. Those marked * are infrared-active. The lowest one's kinetic energy is 100% Br, and the highest one's 74% Fe and 26% Br. With the field that a long polar wave brings, the highest frequency in any direction is 229 cm⁻¹."]}, "run_times": {"this_calculation": ["Our DFT code, PBEsol+U single point, 4 runs (12 atoms, spin-polarised): from 5 s (18 k-points, light settings) to 7 s (30 k-points) on 4 vCPUs (AMD EPYC), summing to 24 s.", "Our DFT code, PBEsol+U search for the lowest filling of the orbitals, 2 runs (12 atoms, 9 k-points, spin-polarised, light settings): 4 to 10 s each on 4 vCPUs (AMD EPYC).", "Our DFT code, PBEsol+U relaxation, 2 runs (12 atoms, spin-polarised): 12 s (120 k-points, 2 steps) and 62 s (30 k-points, 16 steps) on 16 vCPUs (AMD EPYC).", "Our DFT code, PBEsol+U single point with band energies, 2 runs (12 atoms, 120 k-points, spin-polarised): 6 s (bands at 20 k-points) and 9 s (bands at 78 k-points) on 16 vCPUs (AMD EPYC).", "Our DFT code, PBEsol+U DFPT Γ-point phonons, permittivity and Born charges with their ground state (12 atoms, 48 k-points, 64-point k-mesh for the field's response in a reduced basis, spin-polarised): 10 min on 16 vCPUs (AMD EPYC).", "Together these used 3.2 vCPU-hours."]}}